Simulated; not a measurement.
{"formula": "CaMg2Bi2", "space_group": "P-3m1", "property": "relaxed structure and ground state", "method": {"name": "PBE+D3", "program": "dft", "in_general": "The crystal is relaxed with density functional theory in a plane-wave PAW code, using PBE+D3, with spin. That is PBE, a GGA functional, with the D3(BJ) correction for dispersion forces. DFT starts from a learned potential's guess (PET-MAD or PET-OMat) where that lies near the starting structure, and from the starting structure too where the guess goes far. A few collinear magnetic orders are tried wherever a moment survives, and the relaxation keeps the starting symmetry unless such an order lowers it. All this is at 0 K, for perfectly ordered crystals, without zero-point energy, spin–orbit coupling or a Hubbard U.", "caveats": ["Spin–orbit coupling, which is left out, may narrow or close this gap. In our tests on 266 insulators with bismuth, pooled over methods from PBE and r²SCAN to hybrids and G₀W₀, it took 0.45 eV off the gap in the median, and up to 1.7."]}, "structure": {"cell": {"a": 4.715, "c": 7.57}, "sites": [["Ca", "1a", 0, 0, 0], ["Mg", "2d", "1/3", "2/3", 0.3719], ["Bi", "2d", "1/3", "2/3", 0.7631]], "relaxed_in": "PBE+D3", "starting_structure": "a measured one from the Crystallography Open Database", "before_relaxation": {"space_group": "P-3m1", "cell": {"a": 4.724, "c": 7.651}, "sites": [["Ca", "1a", 0, 0, 0], ["Mg", "2d", "1/3", "2/3", 0.3699], ["Bi", "2d", "1/3", "2/3", 0.7587]]}}, "values": {"volume_Å3_per_atom": 29.15, "density_g_per_cm3": 5.77, "formation_energy_eV_per_atom": -0.56, "band_gap_eV": 0.63, "least_direct_gap_eV": 0.63, "magnetic_order": "none"}, "measured": ["Measured at 173 K: a = 4.724 Å and c = 7.651 Å (May et al., Inorganic Chemistry, 2011; COD 4326718). The relaxed volume is 1.4% smaller. In the measured cell, the relaxed fractional coordinates put every atom within 0.04 Å of its measured place."], "notes_on_the_results": {"notes": ["Relaxed CaMg₂Bi₂: space group P-3m1, 5 atoms in the primitive cell, 29.15 Å³ per atom, 5.77 g/cm³", "Neighbours: Ca has 6 Bi at 3.26 Å [octahedron]. Mg has 4 Bi (3 at 2.91 and 1 at 2.96 Å) and 3 Mg at 3.34 Å. Bi has 4 Mg (3 at 2.91 and 1 at 2.96 Å) and 3 Ca at 3.26 Å. The shortest Ca–Mg distance is 3.92 Å.", "Formation energy: −0.560 eV per atom, from fcc Ca (space group Fm-3m), hcp Mg (space group P6_3/mmc) and rhombohedral Bi (space group R-3m).", "Magnetism: no moments survive from a start with parallel spins.", "Band gap (PBE+D3): 0.63 eV, direct, at Γ. Spin–orbit coupling, which is left out, may narrow or close this gap. In our tests on 266 insulators with bismuth, pooled over methods from PBE and r²SCAN to hybrids and G₀W₀, it took 0.45 eV off the gap in the median, and up to 1.7."]}, "run_times": {"this_calculation": ["PBE+D3 single point, 2 runs (5 atoms): 4 s (75 k-points, spin-polarised) and 5 s (288 k-points) on 4 vCPUs (Intel Xeon).", "PBE+D3 relaxation (5 atoms, 144 k-points, 5 steps): 7 s on 4 vCPUs (Intel Xeon).", "PBE+D3 single point with band energies, 3 runs (5 atoms, 196 k-points): from 5 s (bands at 13 k-points) to 8 s (bands at 117 k-points) on 4 vCPUs (Intel Xeon), summing to 19 s.", "s-dftd3, D3 dispersion energies at several volumes (5 atoms): 1 s on 4 vCPUs (AMD EPYC).", "Together these used 2.4 vCPU-minutes."]}}